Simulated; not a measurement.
{"title": "Selective deposition: Mo(CO)₆ [hexacarbonylmolybdenum] on a layer of the inhibitor Si(nPr)Cl₃ [trichloro(propyl)silane] on bare W(110)", "layer": {"each_molecule_binds_by": "Si(nPr)Cl₃ → SiC₃H₇* + 3 Cl*", "molecules_in_the_full_cell": 2, "molecules_per_nm2": 1.3, "note": "The layer is taken as given here, whether or not it would form and last at a process's temperature."}, "notation": "A star marks what is bound to the surface, and an inhibitor's group is written as its formula in square brackets.", "series": [{"series": "Selective deposition: Mo(CO)₆ [hexacarbonylmolybdenum] on a layer of Si(nPr)Cl₃ [trichloro(propyl)silane] on each surface", "what_changes": "the surface"}, {"series": "Selective deposition: each precursor on a layer of Si(nPr)Cl₃ [trichloro(propyl)silane] on bare W(110)", "what_changes": "the precursor"}, {"series": "Selective deposition: Mo(CO)₆ [hexacarbonylmolybdenum] on a layer of each inhibitor on bare W(110)", "what_changes": "the inhibitor"}], "method": {"slab": "The slab was cut from the bulk crystal, with 4 atomic layers. The lowest 2 are held at the bulk's places. Its pattern was then repeated in a wider cell. Learned potentials proposed the layer's packing. For this record DFT relaxed all but the 42 held atoms of the slab's 112 (W₈₄Si₂C₆H₁₄Cl₆), in a periodic cell of 12.94 by 12.94 Å at 118° (1.48 nm²) that is 27.5 Å high. Those atoms and that height are the full layer's.", "dft": "Plane-wave PAW DFT, with a cutoff of 540 eV (around which the plane waves fade out), a 2×2 mesh of k-points shifted from Γ by 0.5 and 0.5 of a step, Gaussian smearing of 0.2 eV and a dipole correction. Each gas is one molecule in a box, at the same cutoff. Structures were converged on r²SCAN+rVV10's own forces, to 0.05 eV/Å, or at worst 0.1, unless a doubt says otherwise, by our optimiser, in which a learned potential only chooses the next point. Each energy is then a single point with a search for lower electronic states, magnetic ones included. The values in optB88-vdW and rev-vdW-DF2 are such single points on r²SCAN+rVV10's structures, and not those methods' own minima or saddles.", "search": "The structures were proposed by the potential PET-MAD (PET-MAD-S 1.6, learned from r²SCAN without spin), with D3(BJ) added. For binding, the whole precursor was dropped on the layer from up to 32 starts, and the lowest were briefly annealed with the layer. A reaction's own start counts as bound too, unless the potential's way in to it has a hump that would hinder it. A lower start behind such a hump is noted, or listed as a reaction if it binds by over 1.8 eV. Each search's energies count from the lowest, in DFT, of a few forms of the layer alone, among them any lower one that it had itself made. These reactions were searched, unless a note says otherwise: the sort that is fastest on the clean face and up to two others, at the roomiest places that the layer leaves, and the likeliest of a few sorts of attack on the inhibitor. For each, the precursor was lowered into the layer from up to 32 starts, held with its bonds half made, and annealed. The lowest structures were climbed to saddles, or scanned along those bonds. Where the top was low, the precursor was also drawn back out by stages, to look for a higher point on its way in. DFT then converged the best path's top and its products, but didn't follow the path between them. A saddle has a negative curvature in DFT along the reacting bonds, and may have soft unstable motions besides. Where none was reached, the top is a structure that springs held, without the springs' energy, which can lie above or below the true saddle. Where the way in has a top too, the values are for the one whose free energy at 500 K is estimated to be higher, and each rate takes whichever is higher by its own method and temperature. A second learned potential also annealed some of the best structures, and its structure is used where DFT found that clearly lower. A lower pose or path, or another reaction altogether, may exist.", "states": "All of these are r²SCAN+rVV10's, unless a key names another method. An atom's number is its place in the cell, and a bonded neighbour is any atom within about 1.3 times the sum of the covalent radii, which at a saddle can be a mere contact. Energies count from the surface before the step, with any arriving gas far away. The dipole is the whole cell's, and is positive where its positive end is on top. The room above a site is the mean distance to the inhibitors' nearest heavy atom from points 1.5, 3 and 4.5 Å above it, each counted up to 6 Å. Positions are those of the precursor and the atoms that hold it, with the vacuum along +z.", "rates": "Rates are by transition-state theory, from each named method's energies on r²SCAN+rVV10's structures, with a value for each temperature. The spread is the range of the methods' logarithms. rev-vdW-DF2 and optB88-vdW are close kin, so their agreement shows little. Gases are ideal, with their translation, rigid rotation, symmetry number and spin. Estimated vibrations come from a rule of ours, which turns a gas's rigid motions into soft vibrations and is fitted to calculated ones, so their prefactors are only typical ones. On 919 calculated states, most of them outside that fit, it misses the free energy's thermal part by 12% on average (about 13-fold in a rate at 280 °C), and by far more with bulky ligands, so it's shifted to match a like calculated state where there is one. For a bulky precursor that is bonded or reacting on an insulator's layer, that shift instead comes from fits of ours to how tightly its structure is held, made on about 4,000 calculated states. With each face left out in turn, they miss those states' thermal part by 5% on average (about threefold in a rate at 250 °C). They're less sure in the most crowded states, and at a top that is no saddle. On a conductor's layer the same fits are used, and are less sure, since they were made on insulators. They're corrected there by half of their mean miss on the clean face, for that precursor or else for others. Every site is taken to cover 0.2 nm², to match the calculated one, to ignore its neighbours and to trap each molecule that strikes it while it's empty. Desorption follows from that by detailed balance. “At once” marks a constant over kT/h, about 10¹³ s⁻¹, where this theory fails and no spread is given. A reaction's rate is how fast an unreacted site is converted for good, if that were its only reaction. A product can fall back until its by-product leaves, or until a further step uses it up, which is assumed to take a second. Only the time that a site spends unreacted is counted, so a rate can exceed that step's. The rate includes the wait for a molecule, so it can't exceed the collisions, and methods that all reach that limit may still differ on the barrier. Tunnelling, other conformers and a weakly bound molecule's free gliding are left out, so the spread isn't the whole error. These are single steps on an ideal face, and not rates of growth."}, "known_errors": ["This method's transition states missed our check against measurements: r²SCAN+rVV10 put 18 of 19, mostly of small molecules on silicon and metals, lower against the gas than experiments do, and was off by 0.38 eV on average (76% of their mean size, or 3.7 decades in a rate at 250 °C), and rev-vdW-DF2 by 0.30 eV (59%). A second check judged r²SCAN+rVV10's mean errors by pass marks that we fixed beforehand. Its measurements are mostly of small molecules, and its desorptions mostly of weakly bound ones, near 200 K. The 55 free-energy barriers to desorption from metals were 22% off, mostly too high, which passes, but is no better than guessing one value for all (rev-vdW-DF2 was 30% off, mostly too low, and misses). Without Au and Ag r²SCAN+rVV10's error is 32%, which would miss. The 31 on bare oxides and graphite were 18% off, which passes (rev-vdW-DF2 was 29% off, and misses). The 20 prefactors of desorption were 1.5 decades off, mostly too high, which only just passes, but is no better than guessing one value for all. The 16 free-energy barriers to a first reaction on metals were 26% off, mostly too low, which misses (rev-vdW-DF2 was 26% off, mostly too low, and misses). The 14 free-energy barriers to a layer's decomposition on metals were 51% off, mostly too high, which misses, and is no better than guessing one value for all (rev-vdW-DF2 was 50% off, and misses). The worst was four times too high, in a perfect layer that left its fragments no free site, and 3 more layers gave no value. The 10 chances that a precursor reacts at a collision were 4.2 decades off, too high in 8, which misses, and is no better than guessing one value for all (rev-vdW-DF2 was 4.0 decades off, too high in 8, and misses). About half of those references are our estimates from the dose that saturates a face, whereas the calculation is for its best site. The 12 chances that H₂ or CH₄ reacts at a collision with a metal were 1.6 decades off, too high in 12, which passes (rev-vdW-DF2 was 1.0 decades off, too high in 10, and passes). The 43 full layers' densities were 27% off, which misses. On metals the outcome was right for 42 of 43 molecules that react on heating, and 18 of 27 that leave whole, which misses. Another 5 of its slowest cases hadn't ended. No rate was checked for a precursor of Mo, Ru or Hf, on a native oxide, or for any precursor on a layer.", "The layer is one packing in a small periodic cell, on an ideal slab, and a missing molecule repeats in every cell. A real layer has a range of gaps, and boundaries and dirt, and can spread aside to make room. A co-reactant can also change it, as by hydrolysing a silane's remaining ligands. So these numbers don't say whether a real film grows. No barrier in a layer has been checked against a measurement.", "Forty cases on layers were searched again, from another seed and with twice the effort. In r²SCAN+rVV10, 76 bound states moved by 0.06 eV on average (5% of the binding), and three were lower by 0.2 to 0.9 eV. 126 reactions' tops moved by 0.15 eV (13% of their mean distance from the gas's level): 12 were lower by 0.2 to 1.3 eV, and 14 higher by 0.2 to 1.0. So the fastest rate at 250 °C moved over a hundredfold on 17 of 75 faces. Both searches share their potentials and their rules for sites, and can miss the same path.", "Outside the rates, energies are electronic ones, extrapolated to no smearing, with no zero-point, thermal or entropy terms and no spin–orbit coupling. They hold for this slab and coverage, and the slab's size wasn't varied for this case.", "These are calculated steps on ideal slabs, and no forecast of whether or where a film grows, even where the methods agree. A rule that we built on such steps called 22 of 50 published cases of selective deposition rightly (44%), where always saying “no selectivity” gets 25."], "on_the_full_layer": {"the_layer_alone": {"room_above_the_roomiest_site_Å": 3.1, "work_function_eV": 4.07, "dipole_e_Å": 0.8}, "binding": {"doubts": ["Some of these results are doubtful; see the notes after them."], "value": {"quantity": "adsorption energy of the whole precursor, which is negative where it binds", "eV": {"r²SCAN+rVV10": -3.51, "optB88-vdW": -2.66, "rev-vdW-DF2": -2.93}, "agreement": "The slab's 3 methods with dispersion agree on the sign, and span 0.85 eV, or 24% of r²SCAN+rVV10's value."}, "held_by": "bonding of its C to the face's W, bonding of its O to the face's W and bonding of its Mo to the face's W", "shortest_distances_Å": {"its C to the face's W": 2.1}, "height_of_its_Mo_above_the_undisturbed_layer's_highest_heavy_atom_Å": -1.7, "bader_charge_of_the_bound_molecule_e": -3.69, "notes_on_the_results": {"doubts": ["It counts as whole here, but has taken so much charge from the surface that it has all but reacted.", "The search moved inhibitors by up to 3.0 Å across the face, and the energies include that. No barrier to those moves was calculated, so the layer may block more than this shows."]}}, "reactions": [{"sort": "scission of its Mo–CO bond", "equation": "Mo(CO)₆ → Mo(CO)₅* + CO*"}], "not_searched": ["No further reaction was searched, since in the learned potential the precursor reacts freely with the face itself."], "note_on_the_rates": "The bound precursor hardly leaves at these temperatures, so its metal is taken up however slowly it then reacts.", "rates": {"celsius": [150, 250, 350], "gas_pressure_Pa": 10, "log10_collisions_with_a_site_per_second": [4.2, 4.2, 4.1], "the_whole_molecule": {"vibrations": "estimated", "entropy_of_adsorption_J_per_mol_K_at_250_C_and_1_bar": -242, "desorption": {"log10_prefactor_per_second_at_250_C": 20.6, "arrhenius_activation_energy_eV_at_250_C": {"r²SCAN+rVV10": 3.46, "rev-vdW-DF2": 2.88, "optB88-vdW": 2.6}, "log10_rate_constant_per_second": {"r²SCAN+rVV10": [-20.6, -12.7, -7.4], "rev-vdW-DF2": [-13.7, -7.1, -2.7], "optB88-vdW": [-10.5, -4.5, -0.5], "spread": [10.1, 8.2, 6.9]}}, "log10_share_of_sites_taken_if_it_did_not_react": {"r²SCAN+rVV10": [0.0, 0.0, 0.0], "rev-vdW-DF2": [0.0, 0.0, 0.0], "optB88-vdW": [0.0, 0.0, 0.0], "spread": [0.0, 0.0, 0.0]}}, "reactions": [{"equation": "Mo(CO)₆ → Mo(CO)₅* + CO*"}]}}, "on_the_layer_with_one_molecule_missing": {"the_layer_alone": {"room_above_the_roomiest_site_Å": 4.6, "work_function_eV": 4.37, "dipole_e_Å": 0.55}, "binding": {"doubts": ["Some of these results are doubtful; see the notes after them."], "value": {"quantity": "adsorption energy of the whole precursor, which is negative where it binds", "eV": {"r²SCAN+rVV10": -5.52, "optB88-vdW": -4.59, "rev-vdW-DF2": -4.89}, "agreement": "The slab's 3 methods with dispersion agree on the sign, and span 0.93 eV, or 17% of r²SCAN+rVV10's value."}, "held_by": "bonding of its C to the face's W, bonding of its Mo to the face's W and bonding of its O to the face's W", "shortest_distances_Å": {"its O to the face's W": 2.0, "its Mo to the face's W": 2.73, "its C to the face's W": 2.01}, "height_of_its_Mo_above_the_undisturbed_layer's_highest_heavy_atom_Å": -1.9, "bader_charge_of_the_bound_molecule_e": -3.66, "notes_on_the_results": {"doubts": ["It counts as whole here, but has taken so much charge from the surface that it has all but reacted."]}}, "reactions": [{"sort": "scission of its Mo–CO bond", "equation": "Mo(CO)₆ → Mo(CO)₅* + CO*"}, {"sort": "the reaction of a pose as DFT relaxed it", "equation": "Mo(CO)₆ → its products* (Mo–C parted)"}], "not_searched": ["No further reaction was searched, since in the learned potential the precursor reacts freely with the face itself."], "note_on_the_rates": "The bound precursor hardly leaves at these temperatures, so its metal is taken up however slowly it then reacts.", "rates": {"celsius": [150, 250, 350], "gas_pressure_Pa": 10, "log10_collisions_with_a_site_per_second": [4.2, 4.2, 4.1], "the_whole_molecule": {"vibrations": "estimated", "entropy_of_adsorption_J_per_mol_K_at_250_C_and_1_bar": -227, "desorption": {"log10_prefactor_per_second_at_250_C": 19.8, "arrhenius_activation_energy_eV_at_250_C": {"r²SCAN+rVV10": 5.47, "rev-vdW-DF2": 4.84, "optB88-vdW": 4.53}, "log10_rate_constant_per_second": {"r²SCAN+rVV10": [-45.3, -32.9, -24.4], "rev-vdW-DF2": [-37.9, -26.9, -19.4], "optB88-vdW": [-34.3, -23.9, -16.9], "spread": [11.0, 9.0, 7.5]}}, "log10_share_of_sites_taken_if_it_did_not_react": {"r²SCAN+rVV10": [0.0, 0.0, 0.0], "rev-vdW-DF2": [0.0, 0.0, 0.0], "optB88-vdW": [0.0, 0.0, 0.0], "spread": [0.0, 0.0, 0.0]}}, "reactions": [{"equation": "Mo(CO)₆ → Mo(CO)₅* + CO*"}, {"equation": "Mo(CO)₆ → its products* (Mo–C parted)"}]}}, "run_times": ["annealing of the layer with the learned potential PET-MAD and D3(BJ), 2 runs (98 to 112 atoms): 224 to 567 s each on 16 vCPUs (AMD EPYC).", "search for the precursor's poses on the layer with the learned potential PET-MAD and D3(BJ), 2 runs (111 to 125 atoms): 507 to 614 s each on 16 vCPUs (AMD EPYC).", "search for the precursor's reaction in the layer with the learned potential PET-MAD and D3(BJ), 2 runs (111 to 125 atoms): 1,954 to 2,409 s each on 16 vCPUs (AMD EPYC).", "r²SCAN+rVV10 relaxation of a molecule in the DFT code, with the learned potential PET-MAD choosing the steps (13 atoms): 85 s on 8 vCPUs (AMD EPYC).", "r²SCAN+rVV10 single point of a molecule in the DFT code, with a search for lower electronic states (13 atoms): 46 s on 8 vCPUs (AMD EPYC).", "r²SCAN+rVV10 relaxation, with the learned potential PET-MAD choosing the steps, 11 runs (98 to 125 atoms): 84 to 1,633 s each on 16 vCPUs (AMD EPYC, Intel Xeon).", "anneals by molecular dynamics, and relaxations with a learned potential, and not DFT, 4 runs (111 to 125 atoms): 47 to 208 s each on one shared H100.", "r²SCAN+rVV10 single point, with a search for lower electronic states, 9 runs (98 to 125 atoms): 773 to 3,598 s each on 16 vCPUs (AMD EPYC, Intel Xeon).", "r²SCAN+rVV10 search for a saddle in the DFT code, with the learned potential PET-MAD choosing the steps, 4 runs (111 to 125 atoms): 347 to 5,353 s each on 16 vCPUs (AMD EPYC, Intel Xeon).", "rev-vdW-DF2 single point, with a search for lower electronic states, 9 runs (98 to 125 atoms): 382 to 1,550 s each on 16 vCPUs (AMD EPYC, Intel Xeon).", "optB88-vdW single point, with a search for lower electronic states, 9 runs (98 to 125 atoms): 379 to 1,335 s each on 16 vCPUs (AMD EPYC, Intel Xeon).", "rev-vdW-DF2 single point of a molecule in the DFT code, with a search for lower electronic states (13 atoms): 25 s on 8 vCPUs (AMD EPYC).", "optB88-vdW single point of a molecule in the DFT code, with a search for lower electronic states (13 atoms): 25 s on 8 vCPUs (AMD EPYC)."]}